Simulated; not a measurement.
{"formula": "Y10NiCd3", "space_group": "P6_3/mmc", "property": "relaxed structure and formation energy", "method": {"name": "r²SCAN", "program": "dft", "known_error": "On alloys and other crystals with few anions or none in our tests, it missed measured formation enthalpies by 0.05 eV per atom and volumes by 1.5% on average. Its competing phases and elements may have used any of our builds. Put on one zero, their energies agreed within 0.13 meV per atom in nine of ten, but about one magnetic run in fifty ended in another state."}, "notes": ["A learned potential took the relaxation's first steps, and DFT finished it. No distortion of lower symmetry was looked for, except any that an order of spins or orbitals brings, so the crystal may be unstable against one.", "The hull is built from a list of measured and predicted phases of these elements, in the same method. Most of those were relaxed by a learned potential and then loosely by DFT, which in a few left the potential's cell as it was.", "In our tests the cohesive energies of 22 transition metals missed by 0.4 eV per atom on average, and a compound carries its elements' errors in proportion.", "The states at the Fermi level are averaged over about 0.1 eV.", "A label such as Y1 counts that element's sites, in the structure's order.", "The formation energy is relative to hcp Y (ferromagnetic in r²SCAN, unlike the real metal; the moments lower that metal by about 40 meV per Y atom), ferromagnetic fcc Ni and hcp Cd.", "Our list of phases has no other structure of this formula, so none was compared."], "structure": {"cell": {"a": 9.72, "c": 9.67}, "sites": [["Y", "2a", 0, 0, 0], ["Y", "6h", 0.5441, 0.0882, 0.25], ["Y", "12k", 0.2104, 0.4208, 0.0651], ["Ni", "2c", "1/3", "2/3", 0.25], ["Cd", "6h", 0.884, 0.768, 0.25]], "relaxed_in": "r²SCAN", "before_relaxation": {"source": "a calculated one from the Materials Project", "space_group": "P6_3/mmc", "cell": {"a": 9.643, "c": 9.767}, "sites": [["Y", "2a", 0, 0, 0], ["Y", "6h", 0.5435, 0.087, 0.25], ["Y", "12k", 0.2101, 0.4202, 0.0635], ["Ni", "2c", "1/3", "2/3", 0.25], ["Cd", "6h", 0.8838, 0.7676, 0.25]]}}, "values": {"formation_energy_eV_per_atom": -0.263, "energy_above_hull_meV_per_atom": 0, "cohesive_energy_eV_per_atom": 3.77, "band_gap_eV": 0.0, "states_at_fermi_level_per_eV_per_atom": 0.65, "unenhanced_sommerfeld_coefficient_mJ_per_K2_per_mol_of_atoms": 1.54, "density_g_per_cm3": 5.39, "volume_Å3_per_atom": 28.26, "magnetic_order": "none", "dimensions_of_bonding": 3, "is_polar": false, "nearest_neighbours_Å": {"Y–Ni": 2.74, "Y–Cd": 3.11}, "neighbours": {"Y1": "6 Cd at 3.11 Å and 6 Y at 3.60 Å [icosahedron]", "Y2": "2 Cd at 3.18 Å (172° apart), 1 Ni at 3.55 Å and 10 Y (6 at 3.57 and 4 at 3.68 Å)", "Y3": "1 Ni at 2.74 Å, 3 Cd (1 at 3.44 and 2 at 3.55 Å) and 10 Y at 3.57 to 3.76 Å", "Ni": "9 Y (6 at 2.74 and 3 at 3.55 Å)", "Cd": "10 Y at 3.11 to 3.55 Å and 2 Cd at 3.38 Å [icosahedron]"}, "lowest_mixture_of_other_formulas": [{"formula": "Y2Cd", "space_group": "Pnma", "share_of_atoms": 0.429, "formation_energy_eV_per_atom": -0.28, "structure_is_from": "OQMD"}, {"formula": "Y4NiCd", "space_group": "F-43m", "share_of_atoms": 0.429, "formation_energy_eV_per_atom": -0.289, "structure_is_from": "the Materials Project"}, {"formula": "Y", "share_of_atoms": 0.143}], "energy_above_that_mixture_meV_per_atom": -19}, "notes_on_the_results": {"notes": ["The relaxed crystal is itself among the listed phases, one from the Materials Project, and the Materials Project or the COD lists a sample in its space group.", "No lower state came from starting with parallel or opposed spins."]}, "run_times": {"relaxation_and_ground_state": ["r²SCAN single point, 2 runs (28 atoms): 28 s (4×4×4 k-mesh, light settings) and 2.3 min (3×3×3 k-mesh, spin-polarised) on 4 vCPUs (AMD EPYC).", "r²SCAN single point, 11 runs: from 18 s (28 atoms, 5×5×5 k-mesh) to 3.0 min (56 atoms, 32 k-points, spin-polarised, light settings) on 16 vCPUs (AMD EPYC), summing to 8.1 min.", "r²SCAN relaxation (28 atoms, 4×4×4 k-mesh, 5 steps): 23 s on 16 vCPUs (AMD EPYC).", "r²SCAN single point with band energies (28 atoms, 4×4×4 k-mesh, bands at 56 k-points): 42 s on 16 vCPUs (AMD EPYC).", "Together these used 2.6 vCPU-hours."]}}